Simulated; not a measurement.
{"formula": "Y2Zr3Ir2", "space_group": "C2/m", "property": "electric field gradients and quadrupole couplings", "method": {"name": "r²SCAN", "program": "dft", "known_error": "These runs use's own PAW data, which differ from the ground state's."}, "notes": ["The gradients are for atoms at rest. Vzz is the tensor's principal value of largest size. A coupling is the size of eQVzz/h, for the isotope's tabulated quadrupole moment Q (Stone, IAEA, INDC(NDS)-0833, 2021). A site's number counts its element's sites in the structure's order.", "Spin–orbit coupling is left out, which can move the gradients at and beside Ir. In our tests it moved some heavy elements' by next to nothing, and Bi's in Bi₂Se₃ by over half."], "caution": "Some of these results are doubtful; see the notes after them.", "structure": {"cell": {"a": 11.742, "b": 3.71, "c": 8.268, "beta": 116.37}, "sites": [["Y", "4i", 0.3521, 0, 0.1996], ["Zr", "2a", 0, 0, 0], ["Zr", "4i", 0.1218, 0, 0.4406], ["Ir", "4i", 0.3405, 0, 0.7631]], "relaxed_in": "r²SCAN", "starting_structure": "a calculated one from the Alexandria database"}, "values": {"sites": {"Y": {"Vzz_1e21_V_per_m2": 6.5, "asymmetry": 0.28}, "Zr1": {"Vzz_1e21_V_per_m2": 9.15, "asymmetry": 0.09, "isotope": "91Zr", "quadrupole_coupling_size_MHz": 39.0, "highest_NQR_line_MHz": 11.7}, "Zr2": {"Vzz_1e21_V_per_m2": -1.27, "asymmetry": 0.67, "isotope": "91Zr", "quadrupole_coupling_size_MHz": 5.41, "highest_NQR_line_MHz": 1.51}, "Ir": {"Vzz_1e21_V_per_m2": -26.0, "asymmetry": 0.68, "Vzz_axis": "at 56° to its shortest bond (to Zr)", "isotope": "191Ir", "quadrupole_coupling_size_MHz": 513, "highest_NQR_line_MHz": 276}}}, "ground_state": {"method": "r²SCAN", "program": "dft", "energy_above_hull_meV_per_atom": 85, "magnetic_order": "none"}, "notes_on_the_results": {"notes": ["By Löwdin's projections in the DFT code, Ir's d orbitals hold 8.03 electrons, and dxy + dx²−y² − (dxz + dyz)/2 − dz² is +0.02, with z along the axis of Vzz. These counts move charge from anions to cations, so they compare only between sites with like neighbours, and to about 0.03 electron. A positive imbalance makes Vzz more positive, but uneven p orbitals, which aren't counted, often outweigh it.", "The gradient at Ir is less sure than the known error says.", "At Y, Zr1 and Zr2, a coarser mesh of k-points may change the gradient by up to a quarter, or by 0.04 × 10²¹ V/m² where it is small."]}, "run_times": {"this_property": ["r²SCAN single point with electric field gradients (7 atoms, 2,700 k-points): 26 s on 16 vCPUs (AMD EPYC).", "r²SCAN single point with electric field gradients on a coarser k-mesh as a check (7 atoms, 1,152 k-points): 2.1 min on 4 vCPUs (Intel Xeon).", "r²SCAN single point (7 atoms, 648 k-points): 11 s on 16 vCPUs (AMD EPYC).", "Together these used 18 vCPU-minutes."]}}